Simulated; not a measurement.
{"formula": "MnGa2O4", "space_group": "Imma", "property": "magnetic ground state among collinear orders", "method": {"name": "r²SCAN+U (U = 1.7 eV on Mn)", "program": "dft", "known_error": "On oxides and halides with a U in our tests, it told rightly whether a magnet has a net moment or is an antiferromagnet in 158 of 184, missed measured ordered moments by 0.3 μB on average, and gave an order to 10 of 11 that really have none. Its competing phases and elements may have used any of our builds. Put on one zero, their energies agreed within 0.13 meV per atom in nine of ten, but about one magnetic run in fifty ended in another state."}, "notes": ["The moments are spins alone, and a site's is that within a sphere whose radius is about 0.4 of its atom's shortest bond.", "In our tests on oxides of divalent Mn or Ni, the gap in r²SCAN with a U was mostly too narrow, by up to 1.8 eV."], "caution": "Some of these results are doubtful; see the notes after them.", "structure": {"cell": {"a": 5.843, "b": 6.056, "c": 8.453}, "sites": [["Mn", "4c", 0.25, 0.25, 0.25], ["Ga", "4a", 0, 0, 0], ["Ga", "4e", 0, 0.25, 0.638], ["O", "8h", 0, 0.0026, 0.7681], ["O", "8i", 0.2357, 0.25, 0.995]], "relaxed_in": "r²SCAN+U (U = 1.7 eV on Mn)", "starting_structure": "a guess, made by putting other elements into another crystal's structure, and relaxing or resizing it with learned potentials"}, "values": {"magnetic_order": "antiferromagnetic", "kind_of_order_is_decided_in_this_method": true, "net_moment_μB_per_formula_unit": 0.0, "site_moments_μB": {"Mn": [4.17, -4.17]}, "list_of_orders": [{"order": "the ground state's order (spins opposed in all of the Mn–Mn pairs at 2.94 Å, none at 5.19 Å and none at 6.05 Å)", "energy_meV_per_magnetic_atom": -38}, {"order": "spins opposed in all of the Mn–Mn pairs at 2.94 Å, half at 5.19 Å and all at 6.05 Å", "energy_meV_per_magnetic_atom": -36}, {"order": "spins opposed in all of the Mn–Mn pairs at 2.94 Å, all at 5.19 Å and none at 6.05 Å", "energy_meV_per_magnetic_atom": -33}, {"order": "spins opposed in half of the Mn–Mn pairs at 2.94 Å, half at 5.19 Å and all at 6.05 Å", "energy_meV_per_magnetic_atom": -23}, {"order": "parallel spins", "energy_meV_per_magnetic_atom": 0}]}, "ground_state": {"method": "r²SCAN+U", "program": "dft", "energy_above_hull_meV_per_atom": 66}, "notes_on_the_results": {"notes": ["By their coarse meshes of k-points, the list's energies can be several meV off.", "The crystal lies 66 meV per atom above another structure of this formula, one built by analogy with a form of CoGa₂O₄, in space group Fd-3m.", "Spins are opposed in all of the Mn–Mn pairs at 2.92 Å. The spins form alternating (100) layers, 2.9 Å apart.", "This is the lowest state found from eight collinear starts. The list's distances and energies, per Mn, are from rougher runs with fewer k-points, on the structure relaxed from parallel spins. With the two compared states relaxed and with the full k-points, this state lies 40 meV per Mn below parallel spins. The list leaves out further states, from −21 up.", "The electrons with a U may settle in several states, and this is the lowest that a search found in this cell."]}}